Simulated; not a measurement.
{"formula": "Zr2MoCo", "space_group": "P4/mmm", "property": "magnetic ground state among collinear orders", "method": {"name": "r²SCAN", "program": "dft", "known_error": "On metals of V to Ni other than oxides and halides in our tests, it told rightly whether a magnet has a net moment or is an antiferromagnet in 82 of 96, made strong magnets' net moments 14% too large on average, and gave moments to 13 of 22 that have no magnetic order. Its competing phases and elements may have used any of our builds. Put on one zero, their energies agreed within 0.13 meV per atom in nine of ten, but about one magnetic run in fifty ended in another state."}, "notes": ["The moments are spins alone, and a site's is that within a sphere whose radius is about 0.4 of its atom's shortest bond.", "r²SCAN puts the magnetic metals Cr, Fe and Co too low in energy beside many of their compounds, so one that has been made can seem unstable, most of all where that element is among its competing phases.", "Plain r²SCAN's moments in the antiferromagnetic metals that we tested were about right where the measured ones are large, but 1 to 2 μB too high where those are about 2 μB or less. Plain r²SCAN also gives moments, small or large, to many metals that have no magnetic order."], "caution": "Some of these results are doubtful; see the notes after them.", "structure": {"cell": {"a": 3.286, "c": 6.511}, "sites": [["Zr", "2g", 0, 0, 0.2537], ["Mo", "1c", 0.5, 0.5, 0], ["Co", "1d", 0.5, 0.5, 0.5]], "relaxed_in": "r²SCAN", "starting_structure": "a calculated one from the Alexandria database"}, "values": {"magnetic_order": "antiferromagnetic", "kind_of_order_is_decided_in_this_method": true, "net_moment_μB_per_formula_unit": 0.0, "site_moments_μB": {"Zr": [0.14, -0.14], "Co": [1.39, -1.39]}, "list_of_orders": [{"order": "the ground state's order (spins opposed in none of the Co–Co pairs at 3.28 Å, all at 6.53 Å and none at 6.56 Å)", "energy_meV_per_magnetic_atom": -11.5}, {"order": "spins opposed in none of the Co–Co pairs at 3.28 Å, half at 6.53 Å and none at 6.56 Å", "energy_meV_per_magnetic_atom": -2.6}, {"order": "parallel spins", "energy_meV_per_magnetic_atom": 0}, {"order": "spins opposed in half of the Co–Co pairs at 3.28 Å, none at 6.53 Å and none at 6.56 Å", "energy_meV_per_magnetic_atom": 35}, {"order": "spins opposed in all of the Co–Co pairs at 3.28 Å, none at 6.53 Å and none at 6.56 Å", "energy_meV_per_magnetic_atom": 123}]}, "ground_state": {"method": "r²SCAN", "program": "dft", "energy_above_hull_meV_per_atom": 92}, "notes_on_the_results": {"notes": ["By their coarse meshes of k-points, the list's energies can be several meV off.", "Spins are parallel out to 4.65 Å, and opposed in all of the Co–Co pairs at 6.51 Å and in none at 6.57 Å. The spins form alternating (001) layers, 6.5 Å apart.", "This is the lowest state found from eight collinear starts. The list's distances and energies, per Co, are from rougher runs with fewer k-points, on the structure relaxed from parallel spins. With the two compared states relaxed and with the full k-points, this state lies 8.4 meV per Co below parallel spins. The list leaves out further states, from +65 up."]}}